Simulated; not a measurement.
{"formula": "Co3Pd", "space_group": "I4/mmm", "property": "orbital make-up of the electronic states", "method": {"name": "r²SCAN, with Löwdin's projections of the states", "program": "our DFT code", "known_error": "In our tests on 61 crystals, our DFT code and VASP agreed within 0.05 eV on a centre and 1 point on a share nine times in ten, but another choice of orbitals often changes a share by 10 to 60% of itself, and typically moves a centre by 0.1 eV, or by 0.3 for an early metal's d and 0.7 for a metal's p."}, "notes": ["Our DFT code projects the states on free atoms' orbitals, made orthogonal by Löwdin's method, and our own script averages over energy, so counts and shares are approximate.", "A shell's centre is the mean energy of the middle 80% of its filled states, over all its element's atoms, and its marks are the means around their 10% and 90% points. Its count includes its share of the bonds, so a formally empty shell has one too.", "Energies are from the Fermi level, and states are counted down to −12 eV. A shell may have gaps between its marks, so its centre is a mean and needn't be a level. Weight in a distant band can pull a mark far out, and the centre too.", "Densities of states are of both spins, and are converged to about 5%, except beside narrow peaks and in dips. Those at the Fermi level are averaged over about 0.1 eV, so beside a steep edge they take in its tail.", "The rest of the states lies in shells that aren't named, such as most elements' outer s, or in no orbital, as between the atoms. Most metals' empty p shells aren't projected on, so their neighbours' counts and shares take in part of that weight.", "The remaining notes are on the crystal's structure and ground state.", "r²SCAN puts the magnetic metals Cr, Fe and Co too low in energy beside many of their compounds, so one that has been made can seem unstable, most of all where that element is among its competing phases.", "r²SCAN can give a metal moments that are too large, or that the real one lacks, and can choose the wrong order."], "caution": "The crystal's structure or ground state is in some doubt; see the notes after the results.", "values": {"filled_shells": {"Co 3d": {"electrons_per_atom": 7.7, "centre_eV": -2.84, "lower_mark_eV": -5.1, "upper_mark_eV": -0.9}, "Pd 4d": {"electrons_per_atom": 9.3, "centre_eV": -3.86, "lower_mark_eV": -5.7, "upper_mark_eV": -1.5}}, "states_at_the_fermi_level_per_eV_per_atom": 0.62, "mean_states_per_eV_per_atom_in_ranges_from_the_fermi_level": {"−1.5 to 0 eV": 1.0, "−0.3 to 0 eV": 0.7, "0 to 0.3 eV": 0.75, "0 to 1.5 eV": 1.09}, "shares_at_the_fermi_level_percent": {"Co 3d": 75, "Pd 4d": 9, "the rest": 16}, "states_at_the_fermi_level_per_eV_per_atom_of_its_element": {"Co 3d": 0.62, "Pd 4d": 0.22}}, "structure": {"cell": {"a": 3.657, "c": 7.195}, "sites": [["Co", "2a", 0, 0, 0], ["Co", "4d", 0, 0.5, 0.25], ["Pd", "2b", 0, 0, 0.5]], "relaxed_in": "r²SCAN", "starting_structure": "a calculated one from the Alexandria database"}, "ground_state": {"method": "r²SCAN", "program": "our DFT code", "energy_above_hull_meV_per_atom": 65, "magnetic_order": "ferromagnetic"}, "notes_on_the_results": {"notes": ["Within 1.5 eV of the Fermi level the density of states, per eV and atom and averaged over about 0.1 eV, is highest (1.98) at the lower end of that range. Within 1.5 eV of the Fermi level it is lowest (0.53) at the upper end of that range.", "The remaining notes are on the crystal's structure and ground state.", "Another structure of this formula, one built by analogy with a form of Co₃Pt, in space group P6_3/mmc, lies 41 meV per atom below the crystal."]}, "run_times": {"this_property": ["Our DFT code, r²SCAN single point with density of states (4 atoms, 11×11×11 k-mesh, 20×20×20 k-mesh for the density of states, spin-polarised): 16 s on 16 vCPUs (AMD EPYC)."]}}